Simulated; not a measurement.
{"material": "amorphous Y₀.₇B₀.₃O₁.₅ on GaN", "family": "amorphous insulators on GaN and silicon carbide", "design": {"channel": "GaN", "host": "Y", "guest": "B", "share": 0.3, "nitrogen": 0}, "what": "one cell of amorphous Y₀.₇B₀.₃O₁.₅", "formula": "Y28B12O60", "method": "Quenched from the melt with the learned potential PET-MAD, which also gave the vibrations, and relaxed with its cell in r²SCAN (our DFT code). The gap with vibrations is from one snapshot, so its difference from the gap at rest is noisy. A gap is at Γ. It passes over one filled level for every 20 anions, and up to as many empty ones that are spread over fewer than ten atoms. The optical permittivity is from r²SCAN in VASP.", "check_against_measurements": {"summary": "Barriers for holes were compared with 18 photoemission values from three groups, mostly of simple oxides on GaN. A change of insulator within one group's values was 0.63 eV off, against 1.03 eV for predicting no change, but among the metal oxides alone it was hardly better than predicting no change. Barriers for electrons failed the same check (1.6 eV off, no better than no change), and oxynitrides, the interface's own dipole and the other properties are unchecked.", "properties": {"barrier for holes": {"bar": "missed, with an error in a change of 0.63 eV, where 0.5 was allowed and predicting no change gives 1.03", "least_change_taken_as_resolved": "0.65 eV"}}, "failed": {"barrier for electrons": "an error in a change of 1.63 eV, against a bar of 0.50 and 1.60 for predicting no change"}}, "known_limit": "Against 12 measured cases on GaN and SiC, ten of this method's conduction edges were within about 0.8 eV, as often high as low. MgO's was about 3 eV too low, and that of an oxide of Al and Ti 1.5 eV too high. So a change in the barrier for electrons between insulators was no better than predicting none.", "caveats": ["By our own rule, a cell is partly crystallised if its cations' strongest Bragg peak is over half a perfect crystal's. Glassy ones have 0.15 to 0.4 of it, and some lie between.", "The hybrid's gaps of these glasses can miss those of real films by about 2 eV either way. Silica's is 9.9 eV against a measured 8.9 (Afanas'ev and Stesmans, 2000), and MgO's barriers on GaN are 2.3 eV for holes and 0.1 for electrons, against a measured 1.2 and 2.8 (Supardan and colleagues, 2019)."], "quench_ps": 13.8, "partly_crystallised": false, "density_g_cm3": 4.461, "optical_permittivity_zz": 3.361, "gap_ev": {"r2scan": 4.524, "hse06": 5.584, "dielectric_dependent_pbe0": 6.762, "dielectric_dependent_pbe0_with_vibrations": 6.474}, "cations": {"B": {"anions_around": 3.083, "median_bond_angstrom": 1.378}, "Y": {"anions_around": 6.607, "median_bond_angstrom": 2.299}}, "largest_force_left_ev_angstrom": 0.035, "structure_from_learned_potential": {"lattice_angstrom": [[11.056, 0.0, 0.0], [0.0, 11.056, 0.0], [0.0, 0.0, 11.056]], "sites_fractional": [["O", 0.9423, 0.9511, 0.4475], ["Y", 0.1704, 0.7114, 0.6224], ["O", 0.2008, 0.8087, 0.4576], ["O", 0.815, 0.2238, 0.8809], ["Y", 0.3437, 0.0126, 0.0436], ["Y", 0.9495, 0.8053, 0.8563], ["O", 0.749, 0.5236, 0.8598], ["Y", 0.287, 0.6561, 0.3542], ["O", 0.2297, 0.5767, 0.7848], ["O", 0.5181, 0.2525, 0.7524], ["B", 0.8211, 0.2482, 0.004], ["O", 0.5108, 0.0586, 0.2864], ["Y", 0.3962, 0.4122, 0.766], ["O", 0.9884, 0.6527, 0.9721], ["O", 0.9513, 0.7235, 0.6476], ["B", 0.2198, 0.806, 0.1369], ["B", 0.9255, 0.9318, 0.3219], ["Y", 0.6093, 0.1838, 0.9107], ["O", 0.725, 0.3246, 0.0436], ["Y", 0.5196, 0.8981, 0.4426], ["O", 0.913, 0.8902, 0.0308], ["O", 0.735, 0.8458, 0.8702], ["Y", 0.0246, 0.0446, 0.1007], ["B", 0.173, 0.967, 0.8136], ["O", 0.4869, 0.2484, 0.5037], ["O", 0.0329, 0.1366, 0.284], ["O", 0.2548, 0.2983, 0.69], ["O", 0.6169, 0.7953, 0.625], ["O", 0.7981, 0.5985, 0.5612], ["Y", 0.9782, 0.0922, 0.6635], ["Y", 0.1617, 0.5372, 0.9925], ["O", 0.6912, 0.9955, 0.4801], ["B", 0.6306, 0.5637, 0.8621], ["O", 0.8222, 0.1863, 0.5841], ["O", 0.899, 0.5165, 0.2094], ["O", 0.1697, 0.893, 0.0647], ["O", 0.0807, 0.0514, 0.8367], ["O", 0.6321, 0.5091, 0.2307], ["O", 0.475, 0.3615, 0.2268], ["Y", 0.1039, 0.3886, 0.5594], ["Y", 0.4965, 0.8768, 0.773], ["B", 0.7465, 0.9405, 0.7924], ["B", 0.3919, 0.0709, 0.3133], ["O", 0.6953, 0.0928, 0.0664], ["O", 0.168, 0.4231, 0.1651], ["O", 0.17, 0.6935, 0.1632], ["Y", 0.1563, 0.9912, 0.3893], ["O", 0.1881, 0.5567, 0.4956], ["Y", 0.967, 0.7218, 0.1516], ["Y", 0.004, 0.3394, 0.2191], ["O", 0.9689, 0.3602, 0.4165], ["O", 0.0304, 0.4023, 0.9242], ["O", 0.5921, 0.6073, 0.9733], ["O", 0.3304, 0.8317, 0.1891], ["O", 0.3538, 0.0278, 0.4247], ["O", 0.7281, 0.7209, 0.3755], ["O", 0.1307, 0.8566, 0.7725], ["Y", 0.5671, 0.6091, 0.5683], ["B", 0.5101, 0.3703, 0.5156], ["O", 0.2932, 0.9999, 0.8265], ["O", 0.1874, 0.1551, 0.0371], ["O", 0.3575, 0.7376, 0.7351], ["B", 0.3082, 0.6668, 0.8243], ["O", 0.7636, 0.7194, 0.1592], ["O", 0.829, 0.9747, 0.2608], ["Y", 0.7537, 0.524, 0.0721], ["O", 0.1439, 0.0974, 0.5534], ["B", 0.5099, 0.4806, 0.228], ["Y", 0.6105, 0.2114, 0.2004], ["O", 0.5912, 0.8131, 0.2321], ["Y", 0.6327, 0.1394, 0.6067], ["O", 0.6211, 0.4217, 0.4856], ["O", 0.4236, 0.5699, 0.2165], ["O", 0.7609, 0.2809, 0.3035], ["Y", 0.3356, 0.137, 0.6065], ["O", 0.975, 0.5122, 0.6528], ["O", 0.0233, 0.8823, 0.2628], ["Y", 0.1497, 0.2536, 0.8656], ["O", 0.3257, 0.6758, 0.9467], ["Y", 0.3117, 0.2948, 0.1221], ["O", 0.5535, 0.5524, 0.767], ["O", 0.4754, 0.002, 0.6244], ["O", 0.6583, 0.0278, 0.786], ["O", 0.4486, 0.7105, 0.4499], ["O", 0.2944, 0.3813, 0.9408], ["Y", 0.7111, 0.908, 0.0722], ["Y", 0.8906, 0.3928, 0.7943], ["Y", 0.7929, 0.8283, 0.5413], ["B", 0.6916, 0.7463, 0.2612], ["O", 0.9185, 0.2196, 0.0729], ["B", 0.906, 0.6094, 0.6198], ["O", 0.0194, 0.2747, 0.7093], ["O", 0.3039, 0.1078, 0.2357], ["O", 0.8469, 0.9419, 0.718], ["O", 0.5024, 0.8939, 0.9827], ["Y", 0.7867, 0.4654, 0.3811], ["Y", 0.8574, 0.1448, 0.3952], ["O", 0.4607, 0.1798, 0.0394], ["Y", 0.468, 0.719, 0.0845], ["O", 0.43, 0.4505, 0.5676]]}, "structure_after_r2scan": {"lattice_angstrom": [[11.301, -0.138, 0.146], [-0.138, 10.813, 0.104], [0.146, 0.104, 10.908]], "sites_fractional": [["O", 0.9446, 0.9458, 0.439], ["Y", 0.1691, 0.7154, 0.6213], ["O", 0.1932, 0.8081, 0.4501], ["O", 0.8049, 0.2273, 0.8861], ["Y", 0.3431, 0.0146, 0.0483], ["Y", 0.9477, 0.8027, 0.8491], ["O", 0.7489, 0.5251, 0.8645], ["Y", 0.285, 0.6546, 0.3553], ["O", 0.2322, 0.5825, 0.7832], ["O", 0.5103, 0.2575, 0.748], ["B", 0.7969, 0.214, 0.0206], ["O", 0.5043, 0.0468, 0.2876], ["Y", 0.3964, 0.4226, 0.7564], ["O", 0.9953, 0.6436, 0.9606], ["O", 0.9542, 0.716, 0.6497], ["B", 0.2174, 0.803, 0.1294], ["B", 0.9314, 0.9264, 0.3126], ["Y", 0.604, 0.1925, 0.9017], ["O", 0.7141, 0.3216, 0.0573], ["Y", 0.5253, 0.8992, 0.4483], ["O", 0.9129, 0.8763, 0.0287], ["O", 0.7318, 0.8511, 0.8732], ["Y", 0.0263, 0.0388, 0.0909], ["B", 0.1554, 0.9819, 0.813], ["O", 0.483, 0.2439, 0.4979], ["O", 0.0414, 0.1339, 0.2734], ["O", 0.2577, 0.3051, 0.6839], ["O", 0.6232, 0.7925, 0.6253], ["O", 0.8111, 0.6058, 0.5374], ["Y", 0.9741, 0.1014, 0.6726], ["Y", 0.1725, 0.5387, 0.9948], ["O", 0.6973, 0.0024, 0.476], ["B", 0.6347, 0.5686, 0.8607], ["O", 0.8334, 0.188, 0.5806], ["O", 0.8949, 0.5065, 0.202], ["O", 0.1717, 0.8888, 0.0519], ["O", 0.0586, 0.0478, 0.8607], ["O", 0.6263, 0.5113, 0.2519], ["O", 0.4733, 0.3583, 0.2382], ["Y", 0.0982, 0.3757, 0.556], ["Y", 0.5132, 0.8707, 0.7711], ["B", 0.748, 0.9464, 0.7898], ["B", 0.3889, 0.0629, 0.3206], ["O", 0.7128, 0.1038, 0.0563], ["O", 0.1807, 0.4278, 0.1729], ["O", 0.1675, 0.6879, 0.1593], ["Y", 0.1542, 0.9989, 0.387], ["O", 0.1829, 0.5521, 0.5004], ["Y", 0.9685, 0.7104, 0.1454], ["Y", 0.0123, 0.3362, 0.1925], ["O", 0.9678, 0.3475, 0.4011], ["O", 0.0458, 0.3867, 0.9582], ["O", 0.5937, 0.6142, 0.9733], ["O", 0.3246, 0.8322, 0.1827], ["O", 0.3495, 0.02, 0.4346], ["O", 0.689, 0.7392, 0.3891], ["O", 0.1225, 0.8722, 0.7598], ["Y", 0.5781, 0.6102, 0.5492], ["B", 0.516, 0.3649, 0.5164], ["O", 0.2655, 0.04, 0.81], ["O", 0.1936, 0.1576, 0.0448], ["O", 0.3503, 0.7589, 0.7332], ["B", 0.308, 0.6773, 0.8211], ["O", 0.7702, 0.7174, 0.1807], ["O", 0.8374, 0.9701, 0.2524], ["Y", 0.7391, 0.5198, 0.0832], ["O", 0.1342, 0.1168, 0.5492], ["B", 0.5073, 0.4809, 0.2397], ["Y", 0.6032, 0.2104, 0.2065], ["O", 0.5915, 0.8132, 0.2136], ["Y", 0.6399, 0.1537, 0.5937], ["O", 0.6351, 0.4028, 0.5107], ["O", 0.4246, 0.5698, 0.2189], ["O", 0.7412, 0.2649, 0.3236], ["Y", 0.3361, 0.133, 0.6143], ["O", 0.9584, 0.4963, 0.6479], ["O", 0.0267, 0.8765, 0.2538], ["Y", 0.164, 0.2486, 0.8665], ["O", 0.3312, 0.6794, 0.9436], ["Y", 0.317, 0.2993, 0.1265], ["O", 0.5618, 0.5609, 0.7629], ["O", 0.4844, 0.0051, 0.6274], ["O", 0.6652, 0.0357, 0.7779], ["O", 0.4407, 0.7128, 0.4547], ["O", 0.3037, 0.3845, 0.9392], ["Y", 0.7244, 0.9078, 0.0747], ["Y", 0.9054, 0.3985, 0.8293], ["Y", 0.7966, 0.8318, 0.5379], ["B", 0.6817, 0.7488, 0.2657], ["O", 0.9044, 0.2035, 0.0813], ["B", 0.9069, 0.603, 0.6122], ["O", 0.0246, 0.2808, 0.7291], ["O", 0.3053, 0.1048, 0.243], ["O", 0.8475, 0.9404, 0.7138], ["O", 0.4955, 0.905, 0.9754], ["Y", 0.7973, 0.445, 0.3883], ["Y", 0.8676, 0.1425, 0.3888], ["O", 0.4658, 0.1813, 0.0439], ["Y", 0.466, 0.7238, 0.0805], ["O", 0.4393, 0.4551, 0.5526]]}, "run_times": ["r²SCAN and HSE06 on the channel's crystal in our DFT code (4 atoms): 11 s on 16 vCPUs (Intel Xeon).", "melt, quench and vibrations of the glass with PET-MAD, 6 runs (100 atoms): 1,463 to 1,581 s each on 4 vCPUs (AMD EPYC).", "r²SCAN relaxation of the glass in our DFT code, 6 runs (100 atoms): 143 to 268 s each on 16 vCPUs (AMD EPYC).", "levels of the glass in our DFT code, once with HSE06 and twice with dielectric-dependent PBE0, 6 runs (100 atoms): 179 to 656 s each on 16 vCPUs (AMD EPYC, Intel Xeon).", "melt and quench of the insulator on the channel with PET-MAD, 10 runs (287 atoms): 721 to 3,861 s each on 16 vCPUs (AMD EPYC, Intel Xeon).", "r²SCAN relaxation of the stack in our DFT code, 10 runs (377 atoms): 347 to 742 s each on 16 vCPUs (AMD EPYC, Intel Xeon)."]}